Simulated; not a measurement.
{"formula": "LiMnO(AsO4)", "space_group": "P-1", "property": "refractive index and optical absorption", "method": {"name": "r²SCAN+U by independent particles, moved to HSE06's gap, without excitons, local fields, phonons or spin–orbit coupling", "program": "dft", "known_error": "We have no test on magnets, and in our tests on 54 other crystals with direct gaps over 1.2 eV, it missed the refractive index measured below the gap by 3% on average."}, "notes": ["In a magnet one shift for all transitions is crude, and those within an ion's own shell, which colour many such crystals, are missing.", "The onsets share the error of HSE06's gap. In our tests on 44 magnetic insulators of 3d metals, HSE06 missed the measured gap, mostly an edge of absorption, by 0.7 eV on average, and was usually too wide.", "The remaining notes are on the crystal's structure and ground state.", "In our tests on oxides, the gap in r²SCAN with a U missed measured ones by 0.5 eV on average, and was about as often too wide as too narrow.", "r²SCAN+U can choose the wrong magnetic order, or give one to a crystal that really has none."], "values": {"refractive_index_at_long_wavelengths": 2.17, "electronic_permittivity": 4.69, "refractive_index_at_589_nm": 2.29, "refractive_index_at_589_nm_by_polarisation": {"at 45° from b": 2.16, "at 25° from a": 2.23, "at 10° from c": 2.45}, "birefringence_at_long_wavelengths": 0.243, "birefringence_at_589_nm": 0.293, "abbe_number": 11, "onset_of_direct_absorption_at_1_per_μm_eV": 2.84, "onset_above_band_gap_eV": 0.08, "onset_of_direct_absorption_at_10_per_μm_eV": 3.47, "direct_absorption_at_589_nm_per_μm": 0, "efficiency_of_an_ideal_solar_cell_0.5_μm_thick_by_direct_absorption_percent": 6.1}, "structure": {"cell": {"a": 5.147, "b": 5.362, "c": 6.858, "alpha": 105.13, "beta": 102.8, "gamma": 106.8}, "sites": [["Li", "2i", 0.3355, 0.7257, 0.2915], ["Mn", "1a", 0, 0, 0], ["Mn", "1b", 0, 0, 0.5], ["As", "2i", 0.3095, 0.6741, 0.7584], ["O", "2i", 0.0319, 0.6512, 0.8552], ["O", "2i", 0.0962, 0.9435, 0.2541], ["O", "2i", 0.2946, 0.8593, 0.5908], ["O", "2i", 0.3008, 0.3617, 0.6143], ["O", "2i", 0.3867, 0.2022, 0.0329]], "relaxed_in": "r²SCAN+U (U = 1.7 eV on Mn)", "starting_structure": "a calculated one from the Materials Project"}, "ground_state": {"method": "r²SCAN+U", "program": "dft", "energy_above_hull_meV_per_atom": 30, "magnetic_order": "antiferromagnetic"}, "notes_on_the_results": {"notes": ["Every transition is moved up by 1.21 eV, which makes the least direct gap 2.84 eV, as in HSE06. The band gap in HSE06 is 2.76 eV, and without phonons nothing is absorbed between the two.", "The transition across r²SCAN+U's least direct gap is weak: its Kane energy 2|p|²/m is 0.10 eV, as a mean over polarisations. No transition at that point up to 3.0 eV higher has a mean Kane energy of 1 eV.", "Some polarisation reaches 1 per μm at 2.84 eV, and each has done so by 3.24 eV. But they don't all reach it at once until 3.47 eV.", "Up to 10 eV, the mean ε₂, smoothed, has peaks of 0.80 at 3.0 eV, 6.6 at 4.5 eV and 5.8 at 5.2 eV.", "Sunlight (AM1.5G) offers 3.4 mA/cm² above the band gap of 2.76 eV, of which a film 500 nm thick on a mirror, with no reflection at its front, absorbs 2.7 by direct transitions. With only the radiative loss of a perfect absorber with that gap, a film's efficiency would be 6.1%."]}, "run_times": {"this_property": ["HSE06 single point with band energies (32 atoms, 24 k-points, bands at 6 k-points, spin-polarised): 91 s on 16 vCPUs (AMD EPYC).", "r²SCAN+U single point with independent-particle optics, 2 runs (32 atoms, 120 k-points, spin-polarised): 1.9 min (1 k-point for the optics, 63 empty bands) and 49 min (100 empty bands) on 16 vCPUs (AMD EPYC).", "Together these used 14 vCPU-hours."]}}